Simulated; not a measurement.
{"property": "formation energy and charge levels of a defect in a 2D semiconductor or insulator", "host": "monolayer arsenene (buckled honeycomb)", "formula": "As", "defect": "the atoms of SH on a site of As", "symbol": "SH_As", "series": ["Groups on a site of As, in monolayer arsenene, with what is put in changing", "Monolayers with SH on the site of an atom, with the host changing"], "method": "Plane-wave PAW DFT in our DFT code, on a free-standing monolayer that repeats only in its plane, with no symmetry and no vibrations. r²SCAN+rVV10 made 113 rough relaxations in a cell of 32 sites at one k-point, from different sites, remade bonds, random moves and net spins, and from the lowest neutral shapes among 120 relaxations in a learned potential. The search had no starts from the learned potential PET-MAD. In 3,051 other cases its starts gave a neutral form over 0.1 eV (4% of a typical gap) below the other first starts' in 1.0%, and such a form of another defect in 2.4%. That test covered only neutral states. r²SCAN+rVV10 relaxed the lowest few at each charge in the main cell of 72 sites at Γ, and HSE06, which has no dispersion here, relaxed the lowest few of those, and each charge's shape at the next. r²SCAN+rVV10 also tried HSE06's lowest. rev-vdW-DF2 relaxed only r²SCAN+rVV10's lowest, or failing that HSE06's. Each of these three functionals has its own lattice, which is held. Forces were brought under 0.025 eV/Å. The charges from −2 to +2 were tried. The screened hybrid is a single point on HSE06's structure. It is r²SCAN with a share of exact exchange that follows the sheet's calculated screening, from 8% at short range to 100% at long range. Spin–orbit coupling is only in the values that name it, which are single points with any moment along the normal. Each listed charge's lowest state in the main cell was tested by our DFT code's search for lower electronic states. A charged cell is corrected to a lone defect by our own form of the dielectric-slab correction (after Komsa and others, Phys. Rev. X 4, 031044), with r²SCAN+rVV10's static polarisabilities and the far atoms' potentials.", "lab_check_and_known_error": "This kind missed its lab check for levels, sites and ionisation energies, and passed it for the type of doping. The levels were measured by tunnelling in Mo and W dichalcogenides on substrates, while these sheets are free, and are themselves uncertain by 0.1 to 0.35 eV. With spin–orbit shifts added, HSE06's one-electron levels missed 21 measured depths by 0.30 eV on average (14% of the gap, against a mark of 10%), mostly by being shallower, and ordered 87% of clearly different pairs rightly. Its charge transition levels missed 12 by 0.29 eV (15%), the screened hybrid's by 0.27 (14%), and both ordered only 55% rightly. HSE06 had the measured type of doping in 24 of 26 cases, and the site, shape or spin in 10 of 14, some of them measured on thicker crystals, and two hosts' ionisation energies missed by 3% on average. Before doubtful measurements were set aside those were 25 of 29, 10 of 15 and, for three hosts, 6%. No formation energy was checked against a measurement. In r²SCAN+rVV10, and mostly in Mo and W dichalcogenides, a cell about twice as large moved formation energies and levels by 0.02 eV on average (under 1% of the mean energy or gap), though a shallow carrier's can move by 0.2. In that functional VASP repeated 49 formation energies to 0.02 eV on average (0.7% of their mean size), and 99 levels to under 0.01 eV (0.3% of the gap). In 59 cases from across this kind, a search with three times the starts found an HSE06 state that was over 0.1 eV lower (4% of a typical gap) at 10 of 195 charges, by up to 0.85 eV, though at none in a Mo or W dichalcogenide.", "definitions": "A defect counts as named while its guests stay near their sites and no other atom leaves its own by most of a bond. Other defects of the same atoms, such as swaps, weren't searched in full. Charge transition levels are thermodynamic, between the lowest shapes and spins found at each charge, and include the weakly screened energy of charging a sheet in vacuum. Of the band gaps, only the screened hybrid's and G₀W₀'s have that energy too, so a level just beyond another method's edge (a negative depth) can be inside a free sheet's gap. The screened hybrid's depths can be a few tenths of an eV too large, as its gap is mostly wider than G₀W₀'s and lacks spin–orbit coupling. A substrate or a dielectric would narrow the gap, and make donors and acceptors shallower. A carrier spreads over the cell if its mean weight on the outer half of the atoms is over 60% of that on all. A charge that is only such a carrier isn't counted, and a method that doesn't hold a charge has no value for its levels. A defect that is positive at mid-gap acts as a donor, and one that is negative as an acceptor, while a neutral one may still be a deep trap. There two charges are given where a level lies within 0.1 eV, and a neutral defect's spread carrier counts as given up. The screening length is 2π times the in-plane polarisability. One-electron levels are Kohn–Sham eigenvalues above that method's valence band, aligned by the far atoms with no charge correction. They're among the ten bands on either side of the last filled one, less those that spread over the cell. Without spin or spin–orbit coupling each holds two electrons. HSE06's solid reservoirs have r²SCAN+rVV10's cells, which are scaled to its own minimum unless they hold layers, chains or molecules. In a limit that is rich in one of the host's elements, the monolayer sets the other's, and no further compound is considered. A method in which the monolayer is unstable against its elements has no such limits. Heights count from the bent sheet, and nearest atoms are in Å from the defect's middle, with z along the normal. Moments are Hirshfeld's. A small v is a vacancy.", "notes": ["In HSE06 the level to the charge +1 lies well inside the valence band, and isn't listed.", "In HSE06 the level to the charge -1 lies well inside the conduction band, and isn't listed.", "In HSE06 the level to the charge -2 lies well inside the conduction band, and isn't listed."], "host_values": {"lattice_constants_Å": {"HSE06": [3.566], "r²SCAN+rVV10": [3.562], "rev-vdW-DF2": [3.593]}, "bonds_in_HSE06_Å": {"As–As": [2.47]}, "band_gap_eV": {"HSE06": 2.27, "screened hybrid": 3.08, "r²SCAN+rVV10": 1.92, "rev-vdW-DF2": 1.56, "r²SCAN+rVV10 with spin–orbit coupling": 1.8, "G₀W₀ from r²SCAN, on HSE06's structure": 3.05}, "valence_band_from_the_vacuum_eV": {"HSE06": -5.86, "screened hybrid": -6.29, "r²SCAN+rVV10": -5.67, "rev-vdW-DF2": -5.49, "r²SCAN+rVV10 with spin–orbit coupling": -5.54}, "static_screening_length_in_r²SCAN+rVV10_Å": 25.6}, "formation_energy_when_neutral_eV": {"from α-S, H₂ gas and solid As (R-3m)": {"HSE06": 0.1, "r²SCAN+rVV10": 0.06, "rev-vdW-DF2": 0.04}, "with As from the monolayer itself": {"HSE06": 0.08, "r²SCAN+rVV10": 0.16, "rev-vdW-DF2": 0.16}}, "charge_with_the_Fermi_level_at_mid_gap": {"HSE06": "0", "screened hybrid": "0", "r²SCAN+rVV10": "0", "rev-vdW-DF2": "0"}, "charges_stable_within_the_gap": {"HSE06": [0], "screened hybrid": [0]}, "charge_transition_levels": [{"transition": "(+2/0)", "from_the_vacuum_eV": {"HSE06": -6.42, "screened hybrid": -6.51, "r²SCAN+rVV10": -6.45, "rev-vdW-DF2": -6.38, "r²SCAN+rVV10 with spin–orbit coupling": -6.45}, "above_the_valence_band_eV": {"HSE06": -0.56, "screened hybrid": -0.21, "r²SCAN+rVV10": -0.78, "rev-vdW-DF2": -0.89, "r²SCAN+rVV10 with spin–orbit coupling": -0.9}, "below_the_conduction_band_eV": {"HSE06": 2.83, "screened hybrid": 3.3, "r²SCAN+rVV10": 2.7, "rev-vdW-DF2": 2.45, "r²SCAN+rVV10 with spin–orbit coupling": 2.7}}], "agreement_of_the_methods": "HSE06, r²SCAN+rVV10 and rev-vdW-DF2 all put the formation energy from the elements within 0.15 eV of zero. HSE06, screened hybrid, r²SCAN+rVV10 and rev-vdW-DF2 agree on its charge at mid-gap. From the vacuum, the 4 functionals' (+2/0) levels span 0.13 eV, or 6% of HSE06's gap.", "states": [{"charge": 2, "method": "HSE06", "net_spin_μB": 0, "structure": "One S lies 0.25 Å inwards from a site of As, with 3 As at 2.34, 2.37 and 2.39 Å. One H lies 0.97 Å beyond the sheet's outer plane of atoms, in line with a site of As along the normal, with 1 As at 1.51 Å. The sheet bends by 0.4 Å across the cell.", "Bader_charges_e": ["S -0.56", "H -0.16"], "one_electron_levels_in_the_gap_eV": {"HSE06": ["1.58: empty, 88% on As, 11% on S", "1.62: empty, 91% on As, 6% on S", "1.92: empty, 87% on As, 12% on S"], "r²SCAN+rVV10 with spin–orbit coupling": ["1.05 (×2): empty", "1.11 (×2): empty", "1.37 (×2): empty", "1.51 (×2): empty"]}, "charge_correction_eV": 2.85, "nearest_atoms": ["S -1.75 0.01 0.25", "H 1.75 -0.01 1.34", "As 1.81 0.01 -0.17", "As -0.18 -1.16 -1.03", "As -1.81 2.09 -0.89", "As -3.63 -1.08 -0.75", "As 1.79 2.28 -1.06", "As 3.77 -1.17 -1.04", "As 0.02 3.04 0.49", "As -3.55 3.05 0.59", "As -3.52 -3.07 0.71", "As -5.31 0.03 0.68", "As 0.01 -3.08 0.52", "As 3.57 -3.07 0.51", "As 3.60 3.07 0.43", "As 5.35 0.03 0.44"]}, {"charge": 0, "method": "HSE06", "net_spin_μB": 0, "structure": "One S lies 0.24 Å outwards and 0.27 Å sideways from a site of As, with 2 As at 2.28 Å. From it, that site's other neighbours are 1 As at 3.33 Å. One H lies 1.26 Å beyond the sheet's outer plane of atoms, leaning from its nearest atom, with 1 As at 1.54 Å. The sheet bends by 0.4 Å across the cell.", "Bader_charges_e": ["S -0.64", "H -0.26"], "one_electron_levels_in_the_gap_eV": {"HSE06": [], "r²SCAN+rVV10 with spin–orbit coupling": []}, "nearest_atoms": ["S -1.62 0.94 0.87", "H 1.62 -0.94 -2.23", "As 0.54 -0.31 -1.33", "As -3.14 -0.10 -0.47", "As -1.48 2.77 -0.47", "As 2.22 -3.41 -0.98", "As 4.06 -0.21 -0.98", "As 0.45 -2.22 0.23", "As 2.14 0.73 0.23", "As -5.01 0.78 0.86", "As -3.18 3.95 0.86", "As 0.45 3.82 0.69", "As -3.08 -2.30 0.69", "As 3.95 -2.28 0.38"], "next_states_found": [{"higher_by_eV": {"HSE06": 0.17}, "net_spin_μB": 0, "structure": "One S lies 0.36 Å outwards and 0.31 Å sideways from a site of As, with 2 As at 2.28 Å. From it, that site's other neighbours are 1 As at 3.90 Å. One H lies 1.82 Å inwards and 1.03 Å sideways from a site of As, with 1 As at 1.52 Å. The sheet bends by 0.6 Å across the cell."}, {"higher_by_eV": {"HSE06": 1.15}, "net_spin_μB": 0, "structure": "One S lies 1.33 Å outwards and 0.68 Å sideways from a site of As, with 1 H at 1.35 Å and 1 As at 2.26 Å. From it, that site's other neighbours are 2 As at 3.71 Å. One H lies 2.18 Å beyond the sheet's outer plane of atoms, leaning from its nearest atom, with 1 S at 1.35 Å. Around a taken site of As, As–As has closed from 3.57 to 2.79 Å. The sheet bends by 0.5 Å across the cell."}]}], "lowest_neutral_shapes_of_the_search": [{"method": "r²SCAN+rVV10, roughly, in the small cell", "above_the_lowest_eV": 0.0, "net_spin_μB": 0, "structure": "One S lies 0.25 Å outwards and 0.24 Å sideways from a site of As, with 2 As at 2.29 Å. From it, that site's other neighbours are 1 As at 3.25 Å. One H lies 1.27 Å beyond the sheet's outer plane of atoms, leaning from its nearest atom, with 1 As at 1.54 Å. The sheet bends by 0.2 Å across the cell."}, {"method": "r²SCAN+rVV10, roughly, in the small cell", "above_the_lowest_eV": 0.19, "net_spin_μB": 0, "structure": "One S lies 0.37 Å outwards and 0.26 Å sideways from a site of As, with 2 As at 2.29 Å. From it, that site's other neighbours are 1 As at 3.82 Å. One H lies 1.84 Å inwards and 1.04 Å sideways from a site of As, with 1 As at 1.52 Å. The sheet bends by 0.4 Å across the cell."}, {"method": "r²SCAN+rVV10, roughly, in the small cell", "above_the_lowest_eV": 0.88, "net_spin_μB": 0, "structure": "One As lies 0.09 Å inwards and 1.02 Å sideways from a site of As, with 3 As at 2.44, 2.52 and 2.61 Å. One S lies 0.16 Å inwards and 0.16 Å sideways from a site of As, with 2 As at 2.28 and 2.30 Å. One H lies 1.13 Å beyond the sheet's outer plane of atoms, leaning from its nearest atom, with 1 As at 1.53 Å. Those two sites are 2.48 Å apart. Of the host's atoms, these have drawn apart: As–As from 2.47 to 3.45 Å. The sheet bends by 0.2 Å across the cell."}, {"method": "r²SCAN+rVV10, roughly, in the small cell", "above_the_lowest_eV": 1.11, "net_spin_μB": 0, "structure": "One S lies 1.20 Å outwards and 0.60 Å sideways from a site of As, with 1 H at 1.35 Å and 1 As at 2.27 Å. From it, that site's other neighbours are 2 As at 3.58 Å. One H lies 2.05 Å beyond the sheet's outer plane of atoms, leaning from its nearest atom, with 1 S at 1.35 Å. Around a taken site of As, As–As has closed from 3.56 to 3.05 Å. The sheet bends by 0.2 Å across the cell."}], "run_times": ["r²SCAN+rVV10 single point in our DFT code (32 atoms): 14 s on 4 vCPUs (AMD EPYC).", "r²SCAN+rVV10 rough relaxations of the search, up to eight in turn, in our DFT code, 17 runs (33 atoms): 275 to 1,476 s each on 4 vCPUs (AMD EPYC 9755).", "relaxations with a learned potential, and not DFT (33 atoms): 4 s on one shared H100.", "r²SCAN+rVV10 single point in our DFT code, 7 runs (72 to 73 atoms): 27 to 158 s each on 16 vCPUs (AMD EPYC, AMD EPYC 9755).", "r²SCAN+rVV10 relaxation in our DFT code, 18 runs (73 atoms): 129 to 590 s each on 16 vCPUs (AMD EPYC 9755, Intel Xeon 6975P-C).", "HSE06 single point in our DFT code (72 atoms): 10 s on one H200.", "HSE06 relaxation in our DFT code, 14 runs (73 atoms): 13 to 32 s each on one H100.", "HSE06 search for a lower electronic state in our DFT code, 6 runs (73 atoms): 32 to 55 s each on one H100.", "r²SCAN+rVV10 search for a lower electronic state in our DFT code, 6 runs (73 atoms): 245 to 318 s each on 16 vCPUs (AMD EPYC 9755).", "screened hybrid single point in our DFT code (72 atoms): 25 s on one H100.", "screened hybrid single point with a search for a lower electronic state in our DFT code, 5 runs (73 atoms): 39 to 85 s each on one H100.", "rev-vdW-DF2 single point in our DFT code (72 atoms): 40 s on 16 vCPUs (Intel Xeon).", "rev-vdW-DF2 relaxation with a search for a lower electronic state in our DFT code, 5 runs (73 atoms): 152 to 442 s each on 16 vCPUs (AMD EPYC 9755).", "r²SCAN+rVV10 spin–orbit single point in our DFT code (72 atoms): 17 s on one H200.", "r²SCAN+rVV10 spin–orbit single point with a search for a lower electronic state in our DFT code, 5 runs (73 atoms): 12 to 36 s each on one H100."]}